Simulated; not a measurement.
{"formula": "CrNi2", "space_group": "Cmcm", "property": "magnetocrystalline anisotropy and orbital moments", "method": {"name": "r²SCAN with spin–orbit coupling, in the projected form, by second variation, summed by tetrahedra", "program": "dft", "known_error": "On 20 ferromagnetic metals in our tests, given their measured structures and orders, it had the measured easy direction for 16 and the anisotropy constant within a factor of two for 10, but another order can reverse its sign. r²SCAN has no unique form for spins that can tilt. On 60 random magnets with small cells, in the DFT code but with smearing, older PAW data and coarser k-meshes, the spin–orbit part in its multicollinear form, which we trust less, differed from the projected form's by a median of 21%, and had the other sign for 6. In the projected form, second variation came within 10% of self-consistent runs for 56 of the 58 of those that had both."}, "notes": ["The anisotropy is for 0 K, and includes the dipolar energy. We haven't tested the orbital moments against measurements.", "An element's sites are numbered as they come in the structure.", "The remaining notes are on the crystal's structure and ground state.", "r²SCAN puts the magnetic metals Cr, Fe and Co too low in energy beside many of their compounds, so one that has been made can seem unstable, most of all where that element is among its competing phases.", "r²SCAN can give a metal moments that are too large, or that the real one lacks, and can choose the wrong order."], "caution": "The crystal's structure or ground state is in some doubt; see the notes after the results.", "structure": {"cell": {"a": 2.491, "b": 13.167, "c": 4.059}, "sites": [["Cr", "4c", 0, 0.1138, 0.25], ["Ni", "4c", 0, 0.4477, 0.25], ["Ni", "4c", 0, 0.78, 0.25]], "relaxed_in": "r²SCAN", "starting_structure": "a calculated one from the Alexandria database"}, "values": {"anisotropy_constant_MJ_per_m3": 0.2, "anisotropy_energy_meV_per_magnetic_atom": 0.041, "easy_axis": "[1 −0.56 0]", "hard_axis": "c", "direction_is_clear_of_the_k_point_error": true, "orbital_moments_μB": {"spins along [1 −0.56 0]": {"Cr": 0.005, "Ni2": 0.016}, "spins along [1 0.06 0]": {"Cr": 0.009, "Ni2": 0.015}}}, "ground_state": {"method": "r²SCAN", "program": "dft", "energy_above_hull_meV_per_atom": 38, "magnetic_order": "antiferromagnetic"}, "notes_on_the_results": {"notes": ["In the calculated order, spins are opposed in all of the Cr–Cr pairs at 2.49 Å. The real crystal's pattern can be another.", "Spin–orbit coupling is added to the collinear state by second variation. In r²SCAN the spin moments within atomic spheres are Cr ±2.35, Ni2 ±0.09 μB.", "The easiest direction is [1 −0.56 0]. Spins along [1 0.06 0] cost 0.041 meV per magnetic atom more, and along c, the hardest, 0.083. The barrier between the first two is K = 0.196 MJ/m³, to within about 0.015 from the k-points and how they are summed. The order has less symmetry than the crystal, and this is for the domain whose spins are reversed by the shortest step along [1 −1 0] and kept by that along [110].", "In meV per magnetic atom, the energy along [1 0.06 0] less that along [1 −0.56 0] is made of −0.014 from spin–orbit coupling in second variation with smearing, +0.001 from removing the smearing and +0.054 from the dipolar fields between the atoms (without a sample's shape). Half the change in each element's spin–orbit energy is Cr −0.008, Ni −0.004. That splits what two elements cause together equally between them, and would add up to the first part if second order were exact.", "Orbital moments are means over a site's atoms, projected on orthogonalised (Löwdin) atomic orbitals, in second variation, and positive where parallel to the atom's spin.", "The dipolar part is summed over the spin density of the run without spin–orbit coupling. It leaves out each atom's field on itself, taking an atom to be all the points that lie nearest to it. With touching spheres as the atoms, it would be +0.055 meV per magnetic atom, in place of +0.054.", "In its projected form, r²SCAN sees the spin density only along the direction that is being tested, so a tilt of the spins away from that direction has no exchange field.", "The finest k-mesh has 2,304 points. The directions' energies are summed on it by tetrahedra, which have no smearing but converge more slowly with the k-mesh. The density, the spin and orbital moments and the elements' shares have a Gaussian smearing of 0.1 eV. The PAW data and the cutoff, of 528 eV, are the defaults of the DFT code.", "The remaining notes are on the crystal's structure and ground state.", "Another structure of this formula, one from the Materials Project in space group Immm, lies 26 meV per atom below the crystal.", "In its magnetic order, a distortion shifts atoms by up to 0.01 Å, which is averaged out in the structure that is given."]}, "run_times": {"this_property": ["r²SCAN single point (12 atoms, 288 k-points, spin-polarised): 18 s on 8 vCPUs (Intel Xeon).", "NumPy and SciPy, dipolar sum over the spin density: 3 s on 8 vCPUs (Intel Xeon).", "r²SCAN single point with force-theorem magnetic anisotropy, continued from the converged state (12 atoms, 288 k-points, 2,304-point k-mesh for the non-self-consistent bands, spin-polarised): 6.3 min on 8 vCPUs (Intel Xeon).", "Together these used 54 vCPU-minutes."]}}